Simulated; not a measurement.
{"material": "amorphous SiO₂/largely crystalline HfO₂ with an oxide layer of 75% Ta and 25% Li", "family": "dipole layers between amorphous silica and largely crystalline hafnia", "design": {"dopant": "Li", "codopant": "Ta", "share": 75}, "added_cations_1e14_per_cm2": {"Li": 1.81, "Ta": 5.44}, "method": "Learned potentials made this structure. NEP89 quenched the two films, and PET-MAD relaxed them, and then, with every mass set to 25 u, melted the middle of the stack at 5000 K, held it at 3200 K for 4.5 ps, cooled it to 1400 K in 9 ps and then to 100 K, and relaxed it. r²SCAN at 500 eV (PAW, Γ point, dipole correction) then relaxed it for up to 12 steps, towards 0.12 eV/Å. Atoms tagged 0 stayed where the potentials put them, and those tagged 2 moved as one body. The undoped stacks' and crystalline oxides' values were calculated beforehand in the DFT code, with the same PAW files. A threshold shift is the vacuum step of a blank, which is the same stack with a layer of HfO₂, less this stack's.", "check_against_measurements": "This method missed its check: for six elements, differences between mean shifts were 0.32 V off, where 0.25 was allowed and predicting no change gives 0.44. That supports a large change's direction, and not its size. The other quantities are unchecked. No measured shift was compared for Li.", "limits": "There is no silicon channel, gate metal or fixed charge, and the layer was put at the interface by hand. The potentials have no explicit long-range electrostatics. PET-MAD's energies favour large dipoles more than r²SCAN's do, so it probably exaggerates differences between layers. The slab's free faces can set its gap. The melt's height is fixed by an assumed volume for each oxide, which the added thickness mostly repeats.", "note": "This is one small glass. Its step scatters from glass to glass by 0.6 to 1.2 V, depending on the layer, so only the mean of many is a prediction. A state's shares are as the DFT code divides it among the atoms, and another division would give other shares.", "zero_of_the_shifts": "The blank only adds HfO₂ to HfO₂, which should shift nothing, yet its vacuum step lies 0.26 ± 0.05 V from that of the stack with no layer, for an unknown cause. So the zero of these shifts is unsure by about that much, and those from the blank were mostly more negative than the measured ones.", "threshold_shift_of_all_cells_V": {"mean": -0.517, "standard_error": 0.08, "cells": 126, "mean_from_the_stack_with_no_layer": -0.257}, "r2SCAN": {"vacuum_step_hafnia_less_silica_eV": -0.955, "slab_gap_eV": 3.202, "highest_filled_state_shares": {"O": 0.94, "Si": 0.0, "Hf": 0.05, "Ta": 0.0, "Li": 0.0}, "lowest_empty_state_shares": {"O": 0.37, "Si": 0.0, "Hf": 0.07, "Ta": 0.55, "Li": 0.0}, "threshold_shift_V": -0.336, "largest_force_left_eV_per_angstrom": 0.139, "dopants": {"Li": {"effective_coordination_number": 3.16, "oxygen_bond_angstrom": 1.961, "share_of_its_oxygens_on_Si": 0.17, "share_of_its_oxygens_on_Hf": 0.67}, "Ta": {"effective_coordination_number": 4.85, "oxygen_bond_angstrom": 1.935, "share_of_its_oxygens_on_Si": 0.15, "share_of_its_oxygens_on_Hf": 0.77}}, "Si_O_Si_bridges": 44, "oxygens_on_one_Si": 8, "O_O_bonds": 0}, "structure_from_the_learned_potentials": {"cell_angstrom": [10.5, 10.5, 29.0], "elements": "O Si O Si O O O Si Si Si Si O O O O O O O Si O O O O O O O O Si Si O O O Si Si Si Si O O O O O Si O Si Si O O Si O O O Si Si Si O O Si O O O O O O O O O O Si Si O O Si O O O Hf Hf O O O O Hf Hf O O Hf O O O Hf Hf O Hf O O O O O O Hf Hf Hf O Hf Hf O O O O O O O O O Hf Hf Hf O O O O Hf Hf O O O Hf O O Hf O Hf Hf O Hf O O O O Hf O O O O O Ta O O Ta Ta Ta O O O O O Ta O O Li O O O Ta Li O O O", "tags": "000111001000100001110011001000101100001100001110000111111100111110111110122111221122221221111121112222111211111111122221222222111121212122122222111111111111111111111111", "positions_angstrom": [[5.39, 8.342, 5.798], [2.246, 3.444, 5.882], [2.34, 6.485, 7.866], [3.563, 9.07, 10.765], [9.065, 5.201, 10.649], [9.271, 0.791, 12.616], [1.194, 2.421, 5.164], [0.856, 8.887, 6.38], [7.753, 4.418, 10.084], [4.861, 2.137, 6.496], [2.404, 6.354, 6.237], [0.125, 1.775, 7.489], [9.574, 9.715, 10.476], [1.341, 10.381, 5.943], [5.27, 7.155, 8.114], [6.27, 3.005, 6.508], [5.158, 4.375, 8.357], [3.236, 3.711, 9.79], [2.165, 1.168, 10.959], [5.858, 9.101, 13.573], [3.773, 2.955, 5.589], [7.704, 4.504, 8.392], [5.892, 8.507, 17.621], [3.888, 4.803, 12.022], [3.962, 6.274, 5.868], [1.108, 8.76, 7.978], [2.476, 8.125, 10.046], [6.443, 4.4, 7.361], [5.823, 9.786, 6.412], [7.312, 9.922, 5.823], [7.252, 0.387, 10.174], [1.628, 7.661, 5.642], [6.355, 7.521, 13.599], [5.475, 5.24, 12.181], [0.986, 2.712, 8.469], [5.941, 8.342, 8.969], [6.418, 5.698, 6.369], [5.719, 9.681, 8.04], [3.388, 0.186, 10.535], [10.347, 8.932, 12.958], [4.353, 1.982, 8.048], [0.433, 1.247, 5.986], [5.031, 0.62, 5.938], [8.786, 10.09, 6.376], [10.176, 10.139, 11.938], [5.032, 8.605, 10.294], [5.967, 4.576, 13.543], [1.553, 7.498, 8.88], [9.752, 8.802, 6.112], [9.444, 0.815, 5.524], [1.853, 4.984, 5.547], [2.72, 4.0, 11.28], [0.11, 5.132, 10.167], [6.856, 1.724, 10.994], [1.143, 0.284, 11.789], [2.579, 2.471, 11.924], [8.051, 0.896, 13.678], [5.443, 2.368, 10.41], [0.121, 3.906, 9.117], [8.699, 10.322, 7.991], [7.514, 8.379, 9.369], [6.409, 4.994, 10.843], [5.453, 6.845, 12.435], [0.402, 6.605, 9.566], [1.484, 1.731, 9.634], [2.088, 3.343, 7.481], [1.287, 4.769, 11.272], [8.291, 9.842, 9.488], [4.6, 3.09, 9.19], [7.93, 2.878, 10.591], [6.829, 1.354, 12.611], [5.295, 6.881, 6.512], [8.665, 8.074, 16.213], [7.713, 0.536, 23.832], [7.385, 9.286, 22.018], [3.973, 7.387, 17.041], [7.27, 2.243, 19.421], [3.584, 9.279, 18.131], [10.154, 0.54, 23.781], [4.856, 9.292, 21.822], [7.53, 2.394, 17.492], [1.662, 5.484, 15.693], [1.022, 4.036, 22.307], [2.462, 4.034, 23.834], [4.903, 7.54, 23.78], [8.858, 5.786, 23.407], [0.884, 4.214, 20.211], [7.713, 4.036, 23.836], [2.135, 2.286, 22.019], [10.427, 2.42, 19.705], [5.35, 5.719, 19.493], [8.823, 1.054, 19.888], [5.604, 5.055, 15.506], [4.778, 1.985, 18.165], [2.463, 0.535, 23.833], [7.286, 5.693, 19.081], [4.95, 3.087, 15.639], [0.748, 0.487, 20.206], [7.385, 2.287, 22.02], [3.607, 5.785, 23.408], [3.608, 9.284, 23.407], [6.272, 4.037, 22.308], [3.589, 5.88, 15.387], [9.073, 5.833, 19.799], [9.57, 9.633, 19.637], [2.135, 9.286, 22.019], [3.527, 8.689, 15.411], [5.843, 7.64, 20.237], [1.215, 7.219, 20.204], [8.063, 10.066, 14.651], [8.764, 3.618, 19.763], [3.617, 6.855, 19.049], [5.881, 3.67, 20.123], [0.476, 9.402, 18.232], [3.908, 2.52, 19.902], [1.021, 0.536, 22.308], [8.859, 2.286, 23.409], [10.154, 4.041, 23.777], [10.108, 2.293, 21.823], [5.166, 5.713, 17.426], [7.713, 7.536, 23.833], [1.022, 7.536, 22.305], [8.858, 9.286, 23.408], [2.462, 7.534, 23.831], [10.106, 9.295, 21.821], [10.106, 5.794, 21.822], [5.002, 9.402, 19.65], [1.956, 6.859, 17.232], [6.178, 0.519, 20.112], [9.428, 7.918, 14.363], [2.135, 5.784, 22.019], [2.094, 0.051, 18.597], [6.272, 7.536, 22.307], [1.968, 2.205, 18.818], [6.272, 0.535, 22.307], [10.2, 2.19, 17.575], [7.385, 5.785, 22.021], [10.154, 7.541, 23.778], [3.881, 0.882, 14.366], [3.608, 2.285, 23.409], [4.857, 2.291, 21.825], [4.903, 4.04, 23.78], [4.903, 0.537, 23.779], [4.856, 5.794, 21.823], [3.498, 0.415, 20.053], [1.422, 2.793, 16.85], [8.912, 7.816, 19.84], [2.021, 4.41, 17.521], [4.535, 1.474, 16.346], [7.28, 9.327, 16.629], [8.671, 3.2, 16.216], [10.411, 4.012, 15.973], [2.128, 3.363, 15.172], [8.372, 2.146, 14.697], [7.585, 4.633, 15.938], [3.43, 4.461, 19.734], [4.099, 9.584, 13.962], [2.569, 1.101, 16.712], [10.463, 5.831, 18.398], [3.186, 2.583, 13.837], [7.913, 7.302, 13.304], [8.162, 10.023, 18.009], [0.36, 6.654, 14.773], [1.861, 5.819, 19.173], [0.064, 7.608, 17.54], [5.898, 0.24, 16.121], [6.004, 7.056, 15.111], [3.315, 8.941, 12.383]]}, "structure_after_r2SCAN": {"cell_angstrom": [10.5, 10.5, 29.0], "elements": "O Si O Si O O O Si Si Si Si O O O O O O O Si O O O O O O O O Si Si O O O Si Si Si Si O O O O O Si O Si Si O O Si O O O Si Si Si O O Si O O O O O O O O O O Si Si O O Si O O O Hf Hf O O O O Hf Hf O O Hf O O O Hf Hf O Hf O O O O O O Hf Hf Hf O Hf Hf O O O O O O O O O Hf Hf Hf O O O O Hf Hf O O O Hf O O Hf O Hf Hf O Hf O O O O Hf O O O O O Ta O O Ta Ta Ta O O O O O Ta O O Li O O O Ta Li O O O", "tags": "000111001000100001110011001000101100001100001110000111111100111110111110122111221122221221111121112222111211111111122221222222111121212122122222111111111111111111111111", "positions_angstrom": [[5.39, 8.342, 5.798], [2.246, 3.444, 5.882], [2.34, 6.485, 7.866], [3.568, 9.058, 10.769], [9.067, 5.184, 10.652], [9.16, 0.688, 12.532], [1.194, 2.421, 5.164], [0.856, 8.887, 6.38], [7.762, 4.409, 10.062], [4.861, 2.137, 6.496], [2.404, 6.354, 6.237], [0.125, 1.775, 7.489], [9.572, 9.642, 10.442], [1.341, 10.381, 5.943], [5.27, 7.155, 8.114], [6.27, 3.005, 6.508], [5.158, 4.375, 8.357], [3.213, 3.731, 9.752], [2.126, 1.127, 10.947], [5.975, 9.068, 13.306], [3.773, 2.955, 5.589], [7.704, 4.504, 8.392], [5.821, 8.428, 17.358], [3.913, 4.66, 12.037], [3.962, 6.274, 5.868], [1.108, 8.76, 7.978], [2.484, 8.099, 10.049], [6.443, 4.4, 7.361], [5.823, 9.786, 6.412], [7.312, 9.922, 5.823], [7.248, 0.377, 10.137], [1.628, 7.661, 5.642], [6.39, 7.485, 13.368], [5.483, 5.196, 12.083], [0.986, 2.712, 8.469], [5.941, 8.342, 8.969], [6.418, 5.698, 6.369], [5.719, 9.681, 8.04], [3.345, 0.159, 10.495], [10.311, 8.861, 12.933], [4.353, 1.982, 8.048], [0.433, 1.247, 5.986], [5.031, 0.62, 5.938], [8.786, 10.09, 6.376], [10.134, 10.075, 11.913], [5.038, 8.616, 10.282], [6.126, 4.565, 13.386], [1.553, 7.498, 8.88], [9.752, 8.802, 6.112], [9.444, 0.815, 5.524], [1.853, 4.984, 5.547], [2.7, 3.965, 11.249], [0.11, 5.132, 10.164], [6.827, 1.722, 10.925], [1.082, 0.259, 11.768], [2.553, 2.44, 11.868], [7.958, 0.962, 13.574], [5.414, 2.371, 10.38], [0.121, 3.906, 9.117], [8.699, 10.322, 7.991], [7.514, 8.359, 9.348], [6.389, 4.99, 10.733], [5.372, 6.789, 12.317], [0.394, 6.604, 9.555], [1.47, 1.716, 9.619], [2.088, 3.343, 7.481], [1.294, 4.775, 11.258], [8.286, 9.819, 9.475], [4.579, 3.1, 9.175], [7.92, 2.863, 10.543], [6.731, 1.38, 12.528], [5.295, 6.881, 6.512], [8.713, 7.954, 15.801], [7.635, 0.403, 23.524], [7.306, 9.153, 21.71], [3.953, 7.29, 16.788], [7.211, 2.112, 19.074], [3.466, 9.075, 17.918], [10.075, 0.408, 23.473], [4.778, 9.159, 21.514], [7.503, 2.262, 17.139], [1.818, 5.301, 15.379], [0.944, 3.903, 21.999], [2.384, 3.902, 23.526], [4.825, 7.407, 23.472], [8.78, 5.653, 23.099], [0.789, 4.091, 19.902], [7.634, 3.903, 23.528], [2.057, 2.153, 21.711], [10.362, 2.282, 19.414], [5.316, 5.586, 19.239], [8.751, 0.909, 19.537], [5.75, 4.997, 15.344], [4.734, 1.889, 17.846], [2.385, 0.402, 23.525], [7.247, 5.56, 18.815], [5.16, 3.008, 15.354], [0.686, 0.347, 19.897], [7.307, 2.154, 21.712], [3.529, 5.652, 23.1], [3.53, 9.151, 23.099], [6.194, 3.904, 22.0], [3.723, 5.77, 15.109], [9.049, 5.694, 19.486], [9.51, 9.493, 19.308], [2.057, 9.153, 21.711], [3.482, 8.584, 15.2], [5.772, 7.512, 19.936], [1.13, 7.068, 19.88], [7.849, 10.284, 14.669], [8.701, 3.469, 19.415], [3.55, 6.672, 18.762], [5.828, 3.528, 19.815], [0.416, 9.272, 17.916], [3.859, 2.382, 19.608], [0.943, 0.403, 22.0], [8.78, 2.153, 23.101], [10.075, 3.908, 23.469], [10.029, 2.16, 21.515], [5.181, 5.634, 17.186], [7.635, 7.403, 23.525], [0.944, 7.403, 21.997], [8.78, 9.153, 23.1], [2.384, 7.401, 23.523], [10.028, 9.162, 21.514], [10.028, 5.662, 21.514], [4.955, 9.277, 19.34], [1.928, 6.707, 16.893], [6.112, 0.404, 19.797], [9.521, 7.502, 14.058], [2.057, 5.651, 21.711], [2.036, -0.095, 18.305], [6.194, 7.403, 21.999], [1.904, 2.077, 18.534], [6.194, 0.402, 21.999], [10.158, 2.129, 17.295], [7.307, 5.652, 21.713], [10.076, 7.408, 23.47], [3.796, 0.892, 14.098], [3.53, 2.152, 23.101], [4.779, 2.159, 21.517], [4.824, 3.907, 23.472], [4.825, 0.404, 23.471], [4.778, 5.662, 21.516], [3.445, 0.305, 19.742], [1.434, 2.664, 16.591], [8.872, 7.676, 19.514], [2.05, 4.276, 17.257], [4.457, 1.445, 16.013], [7.241, 9.14, 16.253], [8.733, 3.17, 16.004], [10.542, 3.812, 15.611], [2.367, 3.215, 14.993], [8.378, 2.308, 14.4], [7.742, 4.697, 15.811], [3.352, 4.307, 19.48], [4.255, 9.589, 13.923], [2.527, 0.95, 16.454], [10.402, 5.67, 18.043], [3.521, 2.69, 13.593], [7.919, 7.167, 12.987], [8.115, 9.824, 17.64], [0.478, 6.26, 14.289], [1.814, 5.667, 18.868], [0.064, 7.471, 17.279], [5.534, -0.058, 15.742], [6.126, 7.082, 14.931], [3.384, 8.952, 12.377]]}, "run_times": ["melt and quench of 2 cells with the learned potential PET-MAD, 64 runs (168 atoms): 2,199 to 11,601 s each on 4 vCPUs (AMD EPYC, Intel Xeon).", "r²SCAN relaxation, 127 runs (168 atoms): 124 to 690 s each on 16 vCPUs (AMD EPYC, Intel Xeon).", "HSE06 single point, 4 runs (168 atoms): 436 to 1,161 s each on 16 vCPUs (AMD EPYC, Intel Xeon)."]}